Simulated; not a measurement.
{"material": "amorphous SiO₂/largely crystalline HfO₂ with an oxide layer of 75% Ti and 25% Mg", "family": "dipole layers between amorphous silica and largely crystalline hafnia", "design": {"dopant": "Mg", "codopant": "Ti", "share": 75}, "added_cations_1e14_per_cm2": {"Mg": 1.81, "Ti": 5.44}, "method": "Learned potentials made this structure. NEP89 quenched the two films, and PET-MAD relaxed them, and then, with every mass set to 25 u, melted the middle of the stack at 5000 K, held it at 3200 K for 4.5 ps, cooled it to 1400 K in 9 ps and then to 100 K, and relaxed it. r²SCAN at 500 eV (PAW, Γ point, dipole correction) then relaxed it for up to 12 steps, towards 0.12 eV/Å. Atoms tagged 0 stayed where the potentials put them, and those tagged 2 moved as one body. The undoped stacks' and crystalline oxides' values were calculated beforehand in the DFT code, with the same PAW files. A threshold shift is the vacuum step of a blank, which is the same stack with a layer of HfO₂, less this stack's.", "check_against_measurements": "This method missed its check: for six elements, differences between mean shifts were 0.32 V off, where 0.25 was allowed and predicting no change gives 0.44. That supports a large change's direction, and not its size. The other quantities are unchecked. Measured with Ti alone, in other stacks: about +0.25 V for 1 nm of its oxide (Maeng et al., Applied Physics Letters 96, 082905, 2010).", "limits": "There is no silicon channel, gate metal or fixed charge, and the layer was put at the interface by hand. The potentials have no explicit long-range electrostatics. PET-MAD's energies favour large dipoles more than r²SCAN's do, so it probably exaggerates differences between layers. The slab's free faces can set its gap. The melt's height is fixed by an assumed volume for each oxide, which the added thickness mostly repeats.", "note": "This is one small glass. Its step scatters from glass to glass by 0.6 to 1.2 V, depending on the layer, so only the mean of many is a prediction. A state's shares are as the DFT code divides it among the atoms, and another division would give other shares.", "zero_of_the_shifts": "The blank only adds HfO₂ to HfO₂, which should shift nothing, yet its vacuum step lies 0.26 ± 0.05 V from that of the stack with no layer, for an unknown cause. So the zero of these shifts is unsure by about that much, and those from the blank were mostly more negative than the measured ones. This layer's mean shift is negative from the blank and positive from the stack with no layer, so the calculation doesn't show which way it moves a threshold.", "threshold_shift_of_all_cells_V": {"mean": -0.209, "standard_error": 0.064, "cells": 125, "mean_from_the_stack_with_no_layer": 0.057}, "r2SCAN": {"vacuum_step_hafnia_less_silica_eV": -1.511, "slab_gap_eV": 2.708, "highest_filled_state_shares": {"O": 0.92, "Si": 0.0, "Hf": 0.03, "Ti": 0.03, "Mg": 0.01}, "lowest_empty_state_shares": {"O": 0.22, "Si": 0.0, "Hf": 0.04, "Ti": 0.74, "Mg": 0.0}, "threshold_shift_V": -0.078, "largest_force_left_eV_per_angstrom": 0.063, "dopants": {"Mg": {"effective_coordination_number": 4.7, "oxygen_bond_angstrom": 2.049, "share_of_its_oxygens_on_Si": 0.11, "share_of_its_oxygens_on_Hf": 1.0}, "Ti": {"effective_coordination_number": 4.45, "oxygen_bond_angstrom": 1.894, "share_of_its_oxygens_on_Si": 0.11, "share_of_its_oxygens_on_Hf": 0.89}}, "Si_O_Si_bridges": 46, "oxygens_on_one_Si": 4, "O_O_bonds": 0}, "structure_from_the_learned_potentials": {"cell_angstrom": [10.5, 10.5, 29.0], "elements": "O Si O O Si O O O O O O O Si Si O O Si Si O O Si O O O O O O Si Si O Si Si O Si Si Si O Si O O O Si Si O O O O O Si Si O O Si Si O O O O O O Si O O O O Si O O O O Si O O O O Hf O O Hf O O O O O O O Hf O O O O O O Hf O O O O Hf O O O Hf Hf O O Hf Hf O O O O O O O O Hf O Hf O Hf Hf O Hf O Hf O Hf O Hf Hf O Hf O O Hf O Hf Hf O O Hf O Hf Ti O O Ti O Ti O Ti O O O O Mg Ti O O O O O O Ti Mg", "tags": "1110101000100111000001001001111110110001010111110001001000010100101100101222221122111122212121221122121111222111111212221222212121112121222112111111111111111111111111", "positions_angstrom": [[3.557, 4.137, 10.634], [2.042, 7.58, 11.915], [9.995, 2.06, 11.306], [10.174, 3.996, 5.371], [4.204, 0.855, 10.474], [6.128, 1.006, 5.848], [5.73, 1.404, 10.427], [4.032, 7.667, 8.472], [0.287, 7.834, 7.686], [8.171, 8.088, 8.036], [4.844, 9.823, 13.897], [9.475, 1.37, 5.762], [5.433, 10.312, 6.743], [3.057, 3.292, 9.326], [9.869, 8.306, 9.968], [9.399, 10.099, 11.654], [9.619, 8.668, 8.436], [2.504, 10.096, 7.004], [2.319, 4.42, 5.749], [2.261, 8.677, 6.202], [0.765, 8.012, 6.142], [6.894, 6.966, 10.095], [1.303, 0.606, 6.632], [10.314, 9.224, 5.531], [8.465, 7.615, 12.108], [5.412, 8.695, 6.425], [7.575, 3.194, 5.672], [2.842, 4.555, 12.034], [4.749, 8.309, 13.308], [3.659, 1.788, 9.234], [6.967, 7.132, 11.689], [8.727, 1.029, 11.285], [10.087, 4.34, 10.064], [4.936, 7.294, 7.168], [5.468, 5.429, 13.631], [0.506, 3.206, 10.797], [6.409, 2.52, 7.975], [6.594, 1.3, 9.036], [6.242, 6.45, 7.615], [1.492, 2.903, 9.534], [8.523, 5.543, 8.594], [9.689, 8.533, 11.552], [10.264, 0.127, 6.416], [8.066, 1.133, 9.771], [1.486, 3.59, 12.078], [2.286, 7.541, 15.809], [6.507, 5.744, 12.405], [5.883, 8.246, 12.14], [9.132, 2.937, 6.079], [0.816, 5.0, 6.003], [6.099, 10.469, 8.226], [2.322, 7.934, 10.374], [6.217, 2.586, 6.35], [9.75, 4.507, 8.468], [2.136, 5.994, 12.065], [9.269, 3.171, 7.683], [0.504, 5.069, 7.601], [4.152, 6.164, 6.291], [0.719, 6.55, 5.438], [4.322, 9.733, 10.274], [3.755, 4.588, 6.522], [4.075, 4.615, 13.146], [2.544, 9.824, 8.596], [3.454, 4.271, 8.086], [0.563, 8.113, 12.312], [7.463, 6.754, 8.608], [6.212, 4.455, 14.685], [7.683, 1.204, 12.509], [3.888, 0.28, 6.602], [4.923, 3.544, 6.023], [3.346, 8.742, 9.456], [9.679, 10.195, 7.878], [6.808, 3.453, 17.51], [2.749, 2.509, 21.609], [0.024, 2.5, 21.804], [4.154, 7.75, 22.099], [2.782, 0.752, 23.56], [8.033, 0.752, 23.561], [1.112, 2.79, 15.788], [3.821, 9.317, 18.021], [0.017, 5.997, 21.808], [8.027, 4.251, 23.575], [6.119, 6.321, 18.0], [3.222, 8.229, 12.785], [0.931, 9.076, 17.922], [2.902, 2.228, 14.722], [9.4, 4.247, 22.1], [2.777, 4.249, 23.57], [0.343, 0.746, 23.619], [1.279, 7.653, 19.881], [2.741, 5.995, 21.612], [9.428, 2.3, 18.325], [7.991, 5.995, 21.614], [7.688, 6.172, 19.43], [8.0, 2.511, 21.614], [0.024, 9.495, 21.8], [6.529, 7.89, 19.904], [4.338, 2.51, 18.374], [1.491, 2.5, 23.192], [8.03, 7.748, 23.565], [6.494, 4.458, 19.796], [5.589, 7.755, 23.629], [7.752, 9.638, 19.514], [2.595, 2.547, 19.445], [3.824, 4.37, 19.938], [9.014, 4.534, 19.607], [4.153, 4.251, 22.099], [6.742, 2.503, 23.196], [5.27, 9.5, 21.808], [0.913, 6.017, 17.896], [3.892, 7.805, 20.014], [9.171, 7.78, 19.928], [3.82, 0.6, 19.929], [6.73, 0.939, 19.267], [1.664, 4.736, 15.36], [0.339, 7.748, 23.624], [4.898, 2.804, 15.295], [5.593, 0.751, 23.622], [9.405, 7.746, 22.096], [5.586, 4.251, 23.628], [2.441, 9.43, 19.509], [4.159, 0.753, 22.096], [2.778, 7.748, 23.567], [6.737, 6.0, 23.2], [5.274, 2.504, 21.807], [7.669, 2.873, 19.297], [5.267, 6.003, 21.813], [1.213, 9.283, 15.78], [2.748, 9.499, 21.611], [2.297, 5.864, 19.624], [8.17, 8.719, 16.335], [8.888, 9.884, 17.771], [1.49, 9.496, 23.192], [1.386, 0.788, 19.282], [8.0, 9.498, 21.612], [5.041, 4.489, 18.214], [0.336, 4.247, 23.626], [9.41, 0.748, 22.094], [6.74, 9.5, 23.194], [7.031, 1.976, 15.139], [9.933, 8.554, 15.516], [1.486, 5.995, 23.196], [3.599, 6.191, 18.076], [5.026, 0.534, 18.124], [10.284, 0.723, 18.265], [5.019, 6.928, 14.197], [1.303, 4.146, 19.812], [6.675, 0.702, 13.975], [9.824, 3.568, 16.033], [3.43, 0.723, 13.619], [9.303, 0.399, 19.993], [5.151, 7.818, 18.593], [4.117, 4.452, 16.345], [7.355, 9.672, 14.869], [6.356, 9.216, 17.819], [8.717, 7.024, 17.66], [7.896, 3.582, 15.79], [10.465, 7.565, 18.461], [0.578, 0.748, 16.481], [4.872, 1.072, 16.288], [3.282, 1.015, 11.802], [5.095, 1.754, 13.574], [2.038, 10.241, 14.273], [1.682, 3.02, 17.62], [2.529, 5.853, 16.378], [10.476, 4.092, 18.232]]}, "structure_after_r2SCAN": {"cell_angstrom": [10.5, 10.5, 29.0], "elements": "O Si O O Si O O O O O O O Si Si O O Si Si O O Si O O O O O O Si Si O Si Si O Si Si Si O Si O O O Si Si O O O O O Si Si O O Si Si O O O O O O Si O O O O Si O O O O Si O O O O Hf O O Hf O O O O O O O Hf O O O O O O Hf O O O O Hf O O O Hf Hf O O Hf Hf O O O O O O O O Hf O Hf O Hf Hf O Hf O Hf O Hf O Hf Hf O Hf O O Hf O Hf Hf O O Hf O Hf Ti O O Ti O Ti O Ti O O O O Mg Ti O O O O O O Ti Mg", "tags": "1110101000100111000001001001111110110001010111110001001000010100101100101222221122111122212121221122121111222111111212221222212121112121222112111111111111111111111111", "positions_angstrom": [[3.555, 4.146, 10.646], [2.005, 7.637, 11.878], [10.034, 2.064, 11.305], [10.174, 3.996, 5.371], [4.18, 0.864, 10.4], [6.128, 1.006, 5.848], [5.712, 1.388, 10.415], [4.032, 7.667, 8.472], [0.287, 7.834, 7.686], [8.171, 8.088, 8.036], [4.722, 10.033, 13.777], [9.475, 1.37, 5.762], [5.433, 10.312, 6.743], [3.072, 3.303, 9.322], [9.863, 8.373, 9.981], [9.322, 10.147, 11.703], [9.619, 8.668, 8.436], [2.504, 10.096, 7.004], [2.319, 4.42, 5.749], [2.261, 8.677, 6.202], [0.765, 8.012, 6.142], [6.878, 7.05, 10.071], [1.303, 0.606, 6.632], [10.314, 9.224, 5.531], [8.441, 7.67, 12.105], [5.412, 8.695, 6.425], [7.575, 3.194, 5.672], [2.816, 4.617, 12.017], [4.706, 8.508, 13.223], [3.683, 1.81, 9.155], [6.934, 7.272, 11.652], [8.724, 1.092, 11.275], [10.087, 4.34, 10.058], [4.936, 7.294, 7.168], [5.404, 5.644, 13.581], [0.517, 3.224, 10.791], [6.409, 2.52, 7.975], [6.594, 1.3, 9.036], [6.242, 6.45, 7.615], [1.514, 2.911, 9.547], [8.523, 5.543, 8.594], [9.662, 8.596, 11.559], [10.264, 0.127, 6.416], [8.068, 1.159, 9.763], [1.462, 3.658, 12.078], [2.132, 7.904, 15.603], [6.414, 5.9, 12.341], [5.885, 8.424, 12.1], [9.132, 2.937, 6.079], [0.816, 5.0, 6.003], [6.099, 10.469, 8.226], [2.274, 7.941, 10.328], [6.217, 2.586, 6.35], [9.75, 4.507, 8.468], [2.116, 6.053, 12.031], [9.269, 3.171, 7.683], [0.504, 5.069, 7.601], [4.152, 6.164, 6.291], [0.719, 6.55, 5.438], [4.298, 9.736, 10.275], [3.755, 4.588, 6.522], [4.048, 4.749, 13.142], [2.544, 9.824, 8.596], [3.454, 4.271, 8.086], [0.539, 8.175, 12.311], [7.463, 6.754, 8.608], [6.165, 4.684, 14.623], [7.676, 1.406, 12.463], [3.888, 0.28, 6.602], [4.923, 3.544, 6.023], [3.334, 8.737, 9.447], [9.679, 10.195, 7.878], [6.647, 3.806, 17.326], [2.562, 2.955, 21.381], [-0.164, 2.947, 21.576], [3.966, 8.196, 21.871], [2.594, 1.198, 23.332], [7.846, 1.199, 23.332], [0.984, 3.151, 15.545], [3.67, 9.732, 17.817], [-0.17, 6.443, 21.58], [7.84, 4.698, 23.347], [5.953, 6.731, 17.787], [3.193, 8.325, 12.701], [0.807, 9.473, 17.721], [2.761, 2.534, 14.483], [9.213, 4.694, 21.872], [2.59, 4.695, 23.342], [0.155, 1.192, 23.391], [1.096, 8.062, 19.675], [2.553, 6.441, 21.384], [9.243, 2.729, 18.065], [7.803, 6.441, 21.386], [7.518, 6.575, 19.223], [7.812, 2.957, 21.386], [-0.164, 9.942, 21.572], [6.352, 8.304, 19.695], [4.178, 2.919, 18.182], [1.304, 2.946, 22.964], [7.842, 8.194, 23.337], [6.331, 4.865, 19.58], [5.401, 8.201, 23.401], [7.597, 10.061, 19.297], [2.418, 2.966, 19.215], [3.656, 4.802, 19.708], [8.858, 4.947, 19.41], [3.966, 4.698, 21.871], [6.554, 2.949, 22.968], [5.082, 9.946, 21.579], [0.741, 6.422, 17.678], [3.704, 8.215, 19.778], [8.994, 8.228, 19.71], [3.628, 1.024, 19.704], [6.557, 1.352, 19.07], [1.526, 5.106, 15.111], [0.151, 8.195, 23.396], [4.737, 3.108, 15.081], [5.406, 1.198, 23.394], [9.218, 8.192, 21.868], [5.399, 4.698, 23.4], [2.275, 9.853, 19.288], [3.972, 1.2, 21.867], [2.59, 8.194, 23.339], [6.55, 6.447, 22.971], [5.087, 2.95, 21.578], [7.514, 3.273, 19.106], [5.079, 6.449, 21.585], [1.041, 9.635, 15.603], [2.56, 9.945, 21.383], [2.136, 6.274, 19.393], [8.012, 9.018, 16.186], [8.752, 10.264, 17.56], [1.302, 9.942, 22.964], [1.204, 1.206, 19.055], [7.812, 9.945, 21.384], [4.886, 4.885, 17.987], [0.148, 4.693, 23.398], [9.223, 1.194, 21.866], [6.552, 9.946, 22.966], [6.89, 2.164, 15.062], [9.781, 8.879, 15.37], [1.298, 6.442, 22.968], [3.43, 6.571, 17.834], [4.859, 0.948, 17.936], [10.105, 1.15, 18.029], [4.977, 7.142, 14.148], [1.134, 4.567, 19.585], [6.56, 0.932, 13.849], [9.698, 3.897, 15.771], [3.328, 0.952, 13.482], [9.111, 0.865, 19.765], [4.997, 8.236, 18.378], [3.963, 4.786, 16.127], [7.176, 9.865, 14.682], [6.219, 9.627, 17.616], [8.548, 7.383, 17.482], [7.768, 3.802, 15.63], [10.321, 7.972, 18.265], [0.416, 1.128, 16.252], [4.6, 1.408, 16.096], [3.198, 1.112, 11.665], [4.998, 1.982, 13.409], [1.909, 10.504, 14.083], [1.524, 3.417, 17.39], [2.382, 6.214, 16.144], [10.318, 4.498, 18.0]]}, "run_times": ["melt and quench of 2 cells with the learned potential PET-MAD, 64 runs (166 atoms): 2,293 to 5,733 s each on 4 vCPUs (AMD EPYC, Intel Xeon).", "r²SCAN relaxation, 127 runs (166 atoms): 90 to 1,188 s each on 16 vCPUs (AMD EPYC, Intel Xeon).", "HSE06 single point, 4 runs (166 atoms): 429 to 590 s each on 16 vCPUs (AMD EPYC)."]}